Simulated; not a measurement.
{"formula": "ScRh4B4", "space_group": "P4_2/nmc", "property": "electric field gradients and quadrupole couplings", "method": {"name": "r²SCAN", "program": "dft", "known_error": "In our tests on 74 crystals, 83 quadrupole couplings of various elements lay typically 10% from the measured ones, and within 25% four times in five, though small ones can be far off."}, "notes": ["The gradients are for atoms at rest. Vzz is the tensor's principal value of largest size. A coupling is the size of eQVzz/h, for the isotope's tabulated quadrupole moment Q (Stone, IAEA, INDC(NDS)-0833, 2021)."], "caution": "Some of these results are doubtful; see the notes after them.", "structure": {"origin_choice": 2, "cell": {"a": 5.268, "c": 7.286}, "sites": [["Sc", "2a", 0.75, 0.25, 0.75], ["Rh", "8g", 0.25, 0.5016, 0.6009], ["B", "8g", 0.25, 0.0793, 0.8962]], "relaxed_in": "r²SCAN", "starting_structure": "a calculated one from the Alexandria database"}, "values": {"sites": {"Sc": {"Vzz_1e21_V_per_m2": -3.41, "asymmetry": 0.0, "isotope": "45Sc", "quadrupole_coupling_size_MHz": 18.1, "highest_NQR_line_MHz": 3.89}, "Rh": {"Vzz_1e21_V_per_m2": -2.73, "asymmetry": 0.66}, "B": {"Vzz_1e21_V_per_m2": -0.44, "asymmetry": 0.54, "Vzz_axis": "at 27° to its shortest bond (to B)", "isotope": "11B", "quadrupole_coupling_size_MHz": 0.437, "highest_NQR_line_MHz": 0.229}}}, "ground_state": {"method": "r²SCAN", "program": "dft", "energy_above_hull_meV_per_atom": 40, "magnetic_order": "none"}, "notes_on_the_results": {"notes": ["By Löwdin's projections, B's p orbital along the axis of Vzz holds 0.87 electrons, and the two across it 0.86 each on average. These counts move charge from anions to cations, so they compare only between sites with like neighbours, and to about 0.03 electron. In our tests an imbalance of under 0.2 electron followed the gradient poorly.", "At Sc and Rh, a coarser mesh of k-points may change the gradient by up to a quarter, or by 0.04 × 10²¹ V/m² where it is small."]}, "run_times": {"this_property": ["r²SCAN single point with electric field gradients, 2 runs (18 atoms): 7 s (490 k-points) and 9 s (864 k-points) on 16 vCPUs (AMD EPYC).", "r²SCAN single point (18 atoms, 490 k-points): 11 s on 16 vCPUs (AMD EPYC).", "Together these used 7.2 vCPU-minutes."]}}